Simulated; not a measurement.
{"formula": "TiTe", "space_group": "P6_3/mmc", "property": "surface energy and work function", "of": {"face": "(1 0 -1 1)", "termination": "half a plane of Ti, with Te at 1.27 Å beneath it as cut"}, "method": {"name": "r²SCAN on a slab", "program": "dft", "known_error": "In our r²SCAN tests on four faces of Fe and Ni, work functions were 0.25 to 1.0 eV too low, and Fe's mean surface energy matched measurement; other magnets' are untested."}, "notes": ["The slab was started in the crystal's magnetic order, and no other was tried at the face.", "The surface stress is rough: in our test on one face of a metal, it went from 0.8 to 1.9 N/m with the mesh and the thickness.", "The moments are sizes, for each element's outermost atoms, however deep those lie. Each is within a sphere whose radius is about 0.4 of its atom's shortest bond, so a change in that bond at the face changes the value by that alone.", "The cut leaves half of one plane on each side, and a face that ends in a whole plane can have very different values.", "The cut breaks 16.4 Ti–Te (2.85 to 2.86 Å) and 3.3 Ti–Ti (3.47 Å) bonds per nm², for the two new faces together.", "The slab is bare and stoichiometric. A learned potential (PET-OMat) chose its cut and starting positions, from which r²SCAN relaxed it, with its middle held. A reconstruction may have been missed, and no other thickness was tried.", "The values leave out spin–orbit coupling.", "The remaining notes are on the crystal's structure and ground state.", "A real form can lie above another if it is made at high pressure or temperature. DFT can also misrank two forms, as r²SCAN puts rutile above anatase, and hcp Co above bcc."], "caution": "Some of these results are doubtful; see the notes after them.", "structure": {"cell": {"a": 3.929, "c": 6.933}, "sites": [["Ti", "2a", 0, 0, 0], ["Te", "2c", "1/3", "2/3", 0.25]], "relaxed_in": "r²SCAN", "starting_structure": "a measured one from the Crystallography Open Database", "slab": {"atoms": 32, "thickness_A": 12.2, "surface_cell": {"a": 7.88, "b": 7.96, "gamma": 75.9}}}, "values": {"surface_energy_J_per_m2": null, "work_function_eV": 3.63, "tensile_surface_stress_averaged_over_directions_N_per_m": 0.2, "outer_atoms_move_out_from_slab_middle_A": {"Ti": -0.93}, "moment_within_spheres_of_topmost_atoms_μB": {"Ti": 0.94}, "their_moment_within_spheres_in_the_crystal_μB": {"Ti": 1.33}}, "ground_state": {"method": "r²SCAN", "program": "dft", "energy_above_hull_meV_per_atom": 57, "magnetic_order": "antiferromagnetic", "kind_of_order_is_decided_in_this_method": false}, "notes_on_the_results": {"notes": ["Relaxed in a learned potential, the crystal would itself distort in this face's cell. That may have lowered the surface energy by up to 0.14 J/m², so it isn't given as a value. The slab's free planes may have distorted too, so its other values are less sure.", "Relaxing forms new Ti–Ti bonds of 2.76 Å in place of severed ones.", "It moves Ti atoms by up to 1.0 Å, so the values are of a face that has rearranged, and may no longer end as it was cut.", "The remaining notes are on the crystal's structure and ground state.", "Its volume ends 13% larger and its cell's c ends 8% longer than in the measured structure from which it began, which is beyond the usual error.", "Another structure of this formula, one built by analogy with a form of ZrTe, in space group Pnma, lies 15 meV per atom below the crystal.", "The magnetic order is undecided, since the states that were compared may fill their orbitals differently. Only some starts reach its moments, and DFT often gives such a metal moments that the real one lacks, so this one's may not be real.", "In its magnetic order, a distortion strains the crystal by up to 0.6%, which is averaged out in the structure that is given."]}, "run_times": {"this_property": ["The learned potential PET-OMat, first guess at the structure, which DFT may not use (8 atoms): 8 s on 4 vCPUs (Intel Xeon).", "The learned potential PET-OMat, screening and relaxations of candidate slabs, 4 runs (at most 96 atoms): from 32 s (1 face) to 5.0 min (13 faces) on 16 vCPUs, summing to 8.4 min.", "r²SCAN relaxation in a fixed cell, 3 runs (spin-polarised, cell with vacuum): from 4.0 min (16 atoms, 60 k-points, 5 steps) to 24 min (32 atoms, 25 k-points, 6 steps) on 16 vCPUs (AMD EPYC), summing to 52 min.", "r²SCAN single point, 6 runs (spin-polarised): from 43 s (8 atoms, 1,120 k-points) to 19 min (32 atoms, 49 k-points, cell with vacuum) on 16 vCPUs, summing to 33 min.", "Together these used 25 vCPU-hours.", "These runs were for 3 cuts of its faces together."]}}